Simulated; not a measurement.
{"formula": "Cs2PuBr2Cl4", "space_group": "I4/mmm", "property": "refractive index and optical absorption", "method": {"name": "r²SCAN+rVV10 by independent particles, moved to HSE06's gap, without excitons, local fields, phonons or spin–orbit coupling", "program": "dft", "known_error": "We have no test on magnets, and in our tests on 54 other crystals with direct gaps over 1.2 eV, it missed the refractive index measured below the gap by 3% on average."}, "notes": ["Spin–orbit coupling, which is left out, splits a partly filled f shell, and may change the gap and this spectrum markedly.", "The onsets share the error of HSE06's gap. We have no test on such magnets, and in our tests on four magnetic dioxides of actinides HSE06 missed the measured gap by 0.3 eV on average.", "The remaining notes are on the crystal's structure and ground state.", "A partly filled 5f shell has several states in r²SCAN, and a calculation can end in one that is up to 0.1 eV per atom above the lowest, with another gap and another ranking of the magnetic orders.", "r²SCAN puts the filled 5f levels of plutonium too high and the empty ones too low, so the real gap may be much wider than r²SCAN's, as it was by 1.5 to 2 eV in our tests of three dioxides.", "With spin–orbit coupling a gap in r²SCAN+rVV10 is usually too narrow, so it needn't be nearer the real one than the gap without.", "r²SCAN+rVV10 can choose the wrong magnetic order, or give one to a crystal that really has none."], "caution": "Some of these results are doubtful; see the notes after them.", "values": {"refractive_index_at_long_wavelengths": 1.77, "electronic_permittivity": 3.12, "refractive_index_at_589_nm": 1.8, "refractive_index_at_589_nm_by_polarisation": {"across c": 1.79, "along c": 1.84}, "birefringence_at_long_wavelengths": 0.04, "birefringence_at_589_nm": 0.05, "abbe_number": 28, "onset_of_direct_absorption_at_1_per_μm_eV": 3.42, "onset_above_band_gap_eV": 0.61, "onset_of_direct_absorption_at_10_per_μm_eV": 4.34, "direct_absorption_at_589_nm_per_μm": 0, "efficiency_of_an_ideal_solar_cell_0.5_μm_thick_by_direct_absorption_percent": 0.4}, "structure": {"cell": {"a": 7.557, "c": 10.524}, "sites": [["Cs", "4d", 0, 0.5, 0.25], ["Pu", "2a", 0, 0, 0], ["Br", "4e", 0, 0, 0.2607], ["Cl", "8h", 0.242, 0.242, 0]], "relaxed_in": "r²SCAN+rVV10", "starting_structure": "a calculated one from the Alexandria database"}, "ground_state": {"method": "r²SCAN+rVV10", "program": "dft", "energy_above_hull_meV_per_atom": 28, "magnetic_order": "antiferromagnetic"}, "notes_on_the_results": {"notes": ["Every transition is moved up by 1.95 eV, which makes the least direct gap 2.85 eV, as in HSE06. The band gap in HSE06 is 2.82 eV, and without phonons nothing is absorbed between the two.", "The transition across r²SCAN+rVV10's least direct gap is forbidden or nearly so: its Kane energy 2|p|²/m is under 0.01 eV. No transition at that point up to 3.0 eV higher has a mean Kane energy of 1 eV.", "Direct absorption that is under 1 per μm, but can still matter in a thick piece, begins at the least direct gap of 2.85 eV.", "Some polarisation reaches 1 per μm at 3.41 eV, but from 3.49 to 3.87 eV none does, and only at 3.93 eV do they all. By axis, it is first reached at 3.41 eV across c and 3.93 eV along c. In between, the strongest absorption falls back to 0.00 per μm, at 3.70 eV.", "Up to 10 eV, the mean ε₂, smoothed by 0.1 eV, has 6 peaks, of which the lowest in energy and the most prominent are 1.1 at 4.5 eV, 2.0 at 6.4 eV, 3.0 at 7.0 eV and 2.8 at 8.9 eV.", "Sunlight (AM1.5G) offers 3.0 mA/cm² above the band gap of 2.82 eV, of which a film 500 nm thick on a mirror, with no reflection at its front, absorbs 0.2. With only the radiative loss of a perfect absorber with that gap, a film's efficiency would be 0.4%. That is as uncertain as the absorption near the edge.", "The shift exceeds the gap that it corrects, so the strength of the absorption near the edge is uncertain. Where that absorption is strong, the index is uncertain too, even at long wavelengths. In a magnet one shift for all transitions is crude, and those within an ion's own shell, which colour many such crystals, are missing. With Pu, spin–orbit coupling could lower the edge by anything from almost nothing to about 1.2 eV, and no value from this spectrum is corrected for that. If p, d or f levels of Pu form a band edge, spin–orbit coupling mixes them, which can brighten a weak or forbidden transition, though not one that parity forbids, and can shrink the spread between polarisations. r²SCAN+rVV10 misplaces the f levels of Pu, so the transitions from or to them are unreliable.", "A weaker band lies below the main absorption, and the onset at 1 per μm may be either's.", "The remaining notes are on the crystal's structure and ground state.", "The ground state's moments on plutonium are the spins alone, without the orbital moments that spin–orbit coupling brings. The real moments on plutonium, and their order, may be quite different, or they may vanish."]}, "run_times": {"this_property": ["HSE06 single point with band energies (18 atoms, 18 k-points, bands at 6 k-points, spin-polarised): 8.2 min on 16 vCPUs (Intel Xeon).", "HSE06 single point with band energies (18 atoms, 18 k-points, bands at 6 k-points, spin-polarised): 4.2 min on 32 vCPUs (Intel Xeon).", "PBEsol+U single point, 2 runs (18 atoms, 4 k-points, spin-polarised): 8 to 15 s each on 4 vCPUs.", "PBEsol+U search for the lowest filling of the orbitals (18 atoms, 4 k-points, spin-polarised, light settings): 27 s on 4 vCPUs (AMD EPYC).", "r²SCAN+rVV10 single point with independent-particle optics, 2 runs (18 atoms, 64 k-points, spin-polarised): 51 s (1 k-point for the optics, 54 empty bands) and 13 min (127 empty bands, k·p interpolation between the k-points) on 16 vCPUs (Intel Xeon).", "Together these used 8.1 vCPU-hours."]}}